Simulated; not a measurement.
{"step": "TiBr3* → TiBr2* + Br*", "face": "TiSi(210)", "about": "Part of a network of reactions for the thermal atomic layer deposition of TiSi on itself. The slab was cut from the crystal at rev-vdW-DF2's lattice (a = 6.520, b = 3.632, c = 4.994 Å), and is 8.2 Å thick, with its lowest 56% of atoms held and Si outermost. In rev-vdW-DF2 it had the lowest surface energy of 38 endings of 9 low-index faces that aren't polar, each in its smallest cell, at chemical potentials midway between those of the film's equilibria with its two neighbouring solids. In rev-vdW-DF2's tests of this slab with Cl, CO and an adatom, a finer k-mesh than the energies' moved an energy of adsorption by up to 0.005 eV (0.3%), a wider cell (where the site was the same) by 0.006 eV (0.4%), and more held layers by 0.03 eV (1.6%), where the percentages are of those energies' mean size.", "method": "Plane-wave PAW DFT in our DFT code. rev-vdW-DF2 made the structures and vibrations, from starts that learned potentials proposed, and r²SCAN+rVV10, optB88-vdW and RPBE are single points on those structures. optB88-vdW is close kin to rev-vdW-DF2, so their agreement shows little, and RPBE has no dispersion, so it binds large fragments too weakly. A star marks what is adsorbed. Each fragment is alone in its cell on a clean face, where a film that grows is crowded and rough. Energies are electronic, with no zero-point energy unless they say so. The slab is Ti32Si32, with its lowest 36 atoms held, in a cell of 0.97 nm² by 25 Å, with a dipole correction. Its k-mesh is 2×2 shifted for structures and 3×3 shifted for energies, which are extrapolated from a Gaussian smearing of 0.2 eV. Each energy had a search for lower electronic states. rev-vdW-DF2's also tested for a magnet, and the other methods have spin only where it found one. Wavenumbers are with the slab held still, so by the reduced mass the stretch of a bond to one of its atoms is too low, by up to about half where that atom is much the lighter. Reactants and products are each at their lowest found, and apart, from runs that aren't among those timed here. Atoms count as bonded within 1.22 times the sum of their covalent radii plus 0.1 Å, and hollows of different stacking aren't told apart.", "search": "The learned potential PET-MAD began 18 scans and 40 guesses with the bonds half made, and refined the lowest, which it also tried at 24 other places. Another learned potential climbed from 32 copies of the lowest tops. DFT tried 4 of the lowest paths, and a lower one may exist. Moves between sites and conformers are taken to be faster than the step. One calculator jumped between all these structures, which is the likely cause of any warning on its trajectory's energy.", "known_errors": ["Against 15 barriers of small molecules on Ru, Rh, Ir and NiAl, derived from measurements (three are those of functionals that match molecular beams, one of them RPBE), the mean absolute error was 0.41 eV (46% of the mean size) in rev-vdW-DF2, 0.50 (55%) in r²SCAN+rVV10, 0.35 (39%) in optB88-vdW and 0.16 (18%) in RPBE. On average rev-vdW-DF2 put the 7 from the gas 0.56 eV (77%) too low, the 5 splittings on the surface 0.29 eV (31%) too low and the 3 recombinations 0.28 eV (22%) too high. In rev-vdW-DF2, 29 differences between them of over 0.2 eV (0.87 on average) were 58% off, and 86% had the right sign. So rev-vdW-DF2 missed our pass mark (0.2 eV and 25%, with differences under 50% off and 85% right in sign). RPBE met it. Trends between faces are barely tested. No measured case had a halogen, a precursor or a large ligand, or was on Mo or a silicide.", "In all 26 whole reactions that were checked against tabulated enthalpies (of metal halides, carbonyls and RuO₄), all four methods put the way from the gaseous precursor to the film too far uphill, by a mean 1.6 to 1.9 eV a molecule (47% to 57% of the mean size). Their spread doesn't show this error, and how it's shared among the steps is unknown.", "A random 162 steps were searched again on PET-MAD alone, about three times as hard and from another seed. In rev-vdW-DF2 its top was over 0.1 eV lower (about 14% of a typical barrier) in 24, and that much higher in 11. Only 10 of the lower ones were converged saddles that lead to the products, and those were at most 0.5 eV lower.", "As a test of the program alone, VASP made r²SCAN+rVV10 single points on the same structures for 1099 steps of smaller fragments without spin. Its barriers differed from our DFT code's by a mean 0.004 eV (0.6% of their mean size), and by at most 0.03."], "outcome": "The top is a saddle that was converged on DFT's forces, with a negative curvature along its mode. DFT relaxations from its two sides gave the structures before and after it. Those could stop at 0.05 eV/Å, so either may be a shelf and no true minimum.", "top_above_the_reactants_eV": {"rev-vdW-DF2": 0.48, "r²SCAN+rVV10": 0.59, "optB88-vdW": 0.5, "RPBE": 0.53, "range": "0.11 eV, 21% of their mean size (0.11 eV without RPBE)"}, "reaction_energy_eV": {"rev-vdW-DF2": 0.45, "r²SCAN+rVV10": 0.52, "optB88-vdW": 0.43, "RPBE": 0.29, "range": "0.23 eV, 54% of their mean size (0.09 eV without RPBE)", "signs": "agree"}, "rates": {"about": "By transition-state theory, at kT/h over the highest in free energy of the top and the two sides, with no tunnelling, diffusion or count of equivalent paths. Where two fragments meet, a constant is per site, and is to be multiplied by both coverages. The adsorbate's atoms vibrate harmonically on a rigid slab, with imaginary modes and those under 50 cm⁻¹ raised to that, which understates the entropy of what is loosely bound.", "°C": [200, 300, 400], "forward": {"rev-vdW-DF2_zero_point_change_to_the_top_eV": -0.01, "rev-vdW-DF2_prefactor_over_the_top_at_300_°C_per_s": "3.0e+12", "log10_rate_constant_per_s": {"rev-vdW-DF2": [7.5, 8.4, 9.0], "r²SCAN+rVV10": [6.3, 7.4, 8.1], "optB88-vdW": [7.3, 8.2, 8.9], "RPBE": [6.9, 7.9, 8.6], "range": [1.2, 1.0, 0.9], "range_without_RPBE": [1.2, 1.0, 0.9]}}, "backward": {"rev-vdW-DF2_zero_point_change_to_the_top_eV": -0.01, "rev-vdW-DF2_prefactor_over_the_top_at_300_°C_per_s": "1.6e+12", "log10_rate_constant_per_s": {"rev-vdW-DF2": [11.9, 12.0, 12.0], "r²SCAN+rVV10": [11.5, 11.7, 11.8], "optB88-vdW": [11.5, 11.7, 11.8], "RPBE": [9.7, 10.1, 10.4], "range": [2.2, 1.9, 1.6], "range_without_RPBE": [0.4, 0.3, 0.2]}}}, "in_rev-vdW-DF2": {"apart": {"TiBr3*": "Ti to 2 Si and 3 Ti; Br to 1 Ti (×3)", "TiBr2*": "Ti to 2 Si and 3 Ti; Br to 1 Ti (×2)", "Br*": "Br to 1 Ti"}, "along_the_path": {"before": {"eV_against_the_top_on_the_structures_mesh": -0.21, "parting_Ti1–Br3_Å": 2.5, "bonded": "Ti to 2 Si and 3 Ti; Br to 1 Ti (×3)"}, "top": {"eV_against_the_top_on_the_structures_mesh": 0.0, "parting_Ti1–Br3_Å": 3.28, "bonded": "Ti to 2 Si and 3 Ti; Br to 1 Ti (×2); Br to 2 Ti"}, "after": {"eV_against_the_top_on_the_structures_mesh": -0.01, "parting_Ti1–Br3_Å": 3.59, "bonded": "Ti to 2 Si and 3 Ti; Br to 1 Ti (×2); Br to 2 Ti"}}, "at_the_top": {"bonds_to_the_slab_Å": {"Ti1–Si(s)": [2.45, 2.83], "Ti1–Ti(s)": [2.85, 3.02, 3.18], "Br2–Ti(s)": [2.72], "Br3–Ti(s)": [2.75, 2.83], "Br4–Ti(s)": [2.66]}, "own_bonds_Å": {"Ti1–Br2": 2.47, "Ti1–Br4": 2.48}, "bader_charge_e": -0.56, "bader_charges_e": {"Ti1": 1.24, "Br2": -0.59, "Br3": -0.6, "Br4": -0.61}, "work_function_eV": {"clean": 4.59, "with_it": 4.73}, "d_band_centre_of_the_bonded_atoms_when_clean_eV": 1.02, "largest_move_of_a_slab_atom_Å": 0.26, "wavenumbers_cm-1": "47i 51 59 62 71 81 94 107 123 153 283 302", "structure_Å": "Ti1 0.00 0.00 1.45; Br2 1.15 -1.97 2.38; Br3 2.92 1.44 1.79; Br4 -1.12 2.01 2.38; Si(s) -0.61 0.07 -0.92; Ti(s) 1.71 1.18 -0.74; Ti(s) 1.06 -1.96 -0.33; Ti(s) -1.16 2.43 -0.25; Si(s) -1.54 -1.94 0.08; Ti(s) 4.75 1.38 -0.26"}}, "run_times": ["a search for a fragment's poses with the learned potential PET-MAD (68 atoms): 361 s on 16 vCPUs (Intel Xeon).", "a search for a step's saddles with the learned potential PET-MAD (68 atoms): 417 s on 16 vCPUs (Intel Xeon).", "rev-vdW-DF2 search for a saddle and its ends in our DFT code, with the learned potential PET-MAD choosing the steps, 2 runs (68 atoms): 694 to 796 s each on 16 vCPUs (Intel Xeon).", "rev-vdW-DF2 relaxation of a slab in our DFT code (64 atoms): 52 s on 16 vCPUs (Intel Xeon).", "rev-vdW-DF2 single point on a slab in our DFT code, with a search for lower electronic states, 3 runs (64 to 68 atoms): 60 to 243 s each on 16 vCPUs (AMD EPYC, Intel Xeon).", "r²SCAN+rVV10 single point on a slab in our DFT code, with a search for lower electronic states, 2 runs (64 to 68 atoms): 108 to 346 s each on 16 vCPUs (Intel Xeon).", "optB88-vdW single point on a slab in our DFT code, with a search for lower electronic states, 2 runs (64 to 68 atoms): 26 to 72 s each on 16 vCPUs (AMD EPYC, Intel Xeon).", "RPBE single point on a slab in our DFT code, with a search for lower electronic states, 2 runs (64 to 68 atoms): 21 to 32 s each on 16 vCPUs (AMD EPYC, Intel Xeon).", "searches for saddles and their ends with a learned potential, and not DFT (68 atoms): 27 s on one shared H100.", "rev-vdW-DF2 force constants of an adsorbate by finite differences in our DFT code (68 atoms): 162 s on 16 vCPUs (AMD EPYC)."]}